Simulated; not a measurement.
{"formula": "Mn5Pd6Sn", "space_group": "P2/m", "property": "relaxed structure and formation energy", "method": {"name": "r²SCAN", "program": "dft", "known_error": "On magnetic metals in our tests, it missed measured formation enthalpies by 0.08 eV per atom and volumes by 2% on average. Its competing phases and elements may have used any of our builds. Put on one zero, their energies agreed within 0.13 meV per atom in nine of ten, but about one magnetic run in fifty ended in another state."}, "notes": ["The values with spin–orbit coupling rest on a further run, with no atom moved and the spins started along c. All the others leave it out.", "The hull is built from a list of measured and predicted phases of these elements, in the same method. Most of those were relaxed by a learned potential and then loosely by DFT, which in a few left the potential's cell as it was.", "In our tests the cohesive energies of 22 transition metals missed by 0.4 eV per atom on average, and a compound carries its elements' errors in proportion.", "The states at the Fermi level are averaged over about 0.1 eV.", "A label such as Mn1 counts that element's sites, in the structure's order.", "The formation energy is relative to antiferromagnetic δ-Mn (lower in r²SCAN than its usual form), fcc Pd (ferromagnetic in r²SCAN, unlike the real metal; the moments lower that metal by about 10 meV per Pd atom) and grey Sn.", "Our list of phases has no other structure of this formula, so none was compared.", "r²SCAN puts grey tin, the reference for Sn, about 0.1 eV per atom too far below white tin, the metal (against the real difference in Mehl et al., arXiv:2010.07168). So a metal's formation energy can be about 0.1 eV too high for each Sn atom, as our fit to measured intermetallics also finds, with a wide scatter. That changes its energy above the hull only where elemental Sn is a competing phase.", "r²SCAN can give a metal moments that are too large, or that the real one lacks, and can choose the wrong order.", "r²SCAN's large moments on Mn made several metals' volumes over 5% too large in our tests."], "caution": "Some of these results are doubtful; see the notes after them.", "structure": {"cell": {"a": 4.622, "b": 5.866, "c": 6.838, "beta": 96.9}, "sites": [["Mn", "1a", 0, 0, 0], ["Mn", "2m", 0.3382, 0, 0.6642], ["Mn", "2n", 0.3404, 0.5, 0.659], ["Pd", "2j", 0.5, 0.2441, 0], ["Pd", "4o", 0.1629, 0.2468, 0.3355], ["Sn", "1b", 0, 0.5, 0]], "relaxed_in": "r²SCAN", "before_relaxation": {"source": "a calculated one from the Alexandria database", "space_group": "P2/m", "cell": {"a": 4.482, "b": 6.241, "c": 7.06, "beta": 107.57}, "sites": [["Mn", "1a", 0, 0, 0], ["Mn", "2m", 0.3319, 0, 0.6646], ["Mn", "2n", 0.3318, 0.5, 0.664], ["Pd", "2j", 0.5, 0.24, 0], ["Pd", "4o", 0.1698, 0.2475, 0.3386], ["Sn", "1b", 0, 0.5, 0]]}}, "values": {"formation_energy_eV_per_atom": -0.505, "energy_above_hull_meV_per_atom": 34, "cohesive_energy_eV_per_atom": 4.17, "band_gap_eV": 0.0, "states_at_fermi_level_per_eV_per_atom": 0.34, "unenhanced_sommerfeld_coefficient_mJ_per_K2_per_mol_of_atoms": 0.8, "density_g_per_cm3": 9.31, "volume_Å3_per_atom": 15.34, "magnetic_order": "antiferromagnetic", "kind_of_order_is_decided_in_this_method": true, "net_moment_μB_per_formula_unit": 0.0, "formation_energy_with_spin_orbit_eV_per_atom": -0.501, "band_gap_with_spin_orbit_eV": 0.0, "states_at_fermi_level_with_spin_orbit_per_eV_per_atom": 0.34, "dimensions_of_bonding": 3, "is_polar": false, "nearest_neighbours_Å": {"Mn–Pd": 2.71, "Pd–Sn": 2.76}, "neighbours": {"Mn1": "8 Pd (4 at 2.72 and 4 at 2.74 Å), 2 Mn at 2.93 Å and 2 Sn at 2.93 Å [cuboctahedron]", "Mn2": "8 Pd (2 at 2.71, 2 at 2.72 and 4 at 2.73 Å) and 4 Mn (1 at 2.84 and 3 at 2.93 Å) [cuboctahedron]", "Mn3": "8 Pd at 2.71 to 2.80 Å, 3 Mn (1 at 2.77 and 2 at 2.93 Å) and 1 Sn at 2.97 Å [cuboctahedron]", "Pd1": "6 Mn (2 at 2.72, 2 at 2.73 and 2 at 2.80 Å), 2 Sn at 2.76 Å and 4 Pd (1 at 2.86, 2 at 2.92 and 1 at 3.00 Å) [cuboctahedron]", "Pd2": "7 Mn at 2.71 to 2.76 Å, 1 Sn at 2.76 Å and 4 Pd at 2.85 to 2.97 Å [cuboctahedron]", "Sn": "8 Pd at 2.76 Å and 4 Mn (2 at 2.93 and 2 at 2.97 Å) [cuboctahedron]"}, "lowest_mixture_of_other_formulas": [{"formula": "MnPd", "space_group": "P4/mmm", "share_of_atoms": 0.667, "formation_energy_eV_per_atom": -0.544, "structure_is_from": "the Materials Project"}, {"formula": "Pd2MnSn", "space_group": "Fm-3m", "share_of_atoms": 0.333, "formation_energy_eV_per_atom": -0.529, "structure_is_from": "the Materials Project"}], "energy_above_that_mixture_meV_per_atom": 34}, "notes_on_the_results": {"notes": ["DFT reaches this structure both by itself and after a learned potential has taken the relaxation's first steps. No distortion of lower symmetry was looked for, except any that an order of spins or orbitals brings, so the crystal may be unstable against one.", "In its magnetic order, a distortion shifts atoms by up to 0.02 Å, which is averaged out in the structure that is given."]}, "run_times": {"relaxation_and_ground_state": ["The learned potential PET-OMat, first guess at the structure, which DFT may not use (12 atoms): 9 s on 4 vCPUs (Intel Xeon).", "r²SCAN single point, 3 runs (spin-polarised): from 25 s (12 atoms, 54 k-points) to 64 s (24 atoms, 24 k-points) on 4 vCPUs (Intel Xeon), summing to 1.9 min.", "r²SCAN single point, 118 runs (spin-polarised): from 7 s (12 atoms, 270 k-points, light settings) to 4.7 min (24 atoms, 240 k-points) on 16 vCPUs, summing to 74 min.", "r²SCAN relaxation, 21 runs (spin-polarised): from 11 s (12 atoms, 192 k-points, 2 steps) to 4.5 min (24 atoms, 96 k-points, 10 steps) on 16 vCPUs, summing to 28 min.", "r²SCAN single point with band energies (24 atoms, 270 k-points, bands at 200 k-points, spin-polarised): 2.2 min on 16 vCPUs (AMD EPYC).", "r²SCAN single point with density of states (24 atoms, 75 k-points, 600-point k-mesh for the density of states, spin-polarised): 71 s on 16 vCPUs (AMD EPYC).", "r²SCAN+SOC single point with density of states (24 atoms, 75 k-points, 600-point k-mesh for the density of states): 2.4 min on 16 vCPUs (AMD EPYC).", "Together these used 29 vCPU-hours."]}}